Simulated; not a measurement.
{"formula": "KNiCoF6", "space_group": "C2", "property": "relaxed structure and formation energy", "method": {"name": "r²SCAN+U (U = 2.4 eV on Ni and 2.3 eV on Co)", "program": "dft", "known_error": "On oxides and halides with a U in our tests, it missed measured formation enthalpies by 0.03 eV per atom and volumes by 1% on average. Its competing phases and elements may have used any of our builds. Put on one zero, their energies agreed within 0.13 meV per atom in nine of ten, but about one magnetic run in fifty ended in another state."}, "notes": ["A learned potential took the relaxation's first steps, and DFT finished it. No distortion of lower symmetry was looked for, except any that an order of spins or orbitals brings, so the crystal may be unstable against one.", "The hull is built from a list of measured and predicted phases of these elements, in the same method. Most of those were relaxed by a learned potential and then loosely by DFT, which in a few left the potential's cell as it was.", "The energies of the metals with a U, and of O₂, F₂ and Cl₂, each have a shift that is fitted to measured formation enthalpies.", "In our tests on fluorides of Cr and Co, the method favoured the metal's higher valence by about 0.2 eV per metal atom, which bears on the energy above the hull.", "A label such as F1 counts that element's sites, in the structure's order.", "The crystal's structure is within 0.1 Å of space group P312.", "The formation energy is relative to bcc K, Ni's fitted energy, Co's fitted energy and F₂'s fitted energy.", "Our list of phases has no other structure of this formula, so none was compared.", "Its gap is called direct or indirect in the zone of the magnetic cell, which is twice as large as the crystal's primitive cell and folds its bands.", "In our tests on five chlorides and bromides, the gap in r²SCAN with a U was up to 1.5 eV too narrow. We have tested no fluoride, whose gap may be several eV too narrow.", "r²SCAN+U can choose the wrong magnetic order, or give one to a crystal that really has none.", "With a U, an order of the d orbitals can distort a crystal far more than it really does."], "caution": "Some of these results are doubtful; see the notes after them.", "values": {"formation_energy_eV_per_atom": -2.43, "energy_above_hull_meV_per_atom": 34, "band_gap_eV": 1.96, "gap_is_direct": false, "least_direct_gap_eV": 1.99, "density_g_per_cm3": 3.31, "volume_Å3_per_atom": 15.08, "magnetic_order": "antiferromagnetic", "kind_of_order_is_decided_in_this_method": true, "net_moment_μB_per_formula_unit": 0.0, "dimensions_of_bonding": 3, "is_polar": false, "nearest_neighbours_Å": {"Co–F": 1.92, "Ni–F": 1.99, "K–F": 2.64}, "neighbours": {"K": "6 F (2 at 2.64, 2 at 2.65 and 2 at 2.66 Å) [KF₆ octahedron, angles 79 to 102°]", "Ni": "6 F (2 at 1.99 and 4 at 2.01 Å) [NiF₆ octahedron, angles 76 to 97°]", "Co": "6 F (4 at 1.92 and 2 at 1.95 Å) [CoF₆ octahedron, angles 80 to 95°]", "F1": "1 Co at 1.92 Å, 1 Ni at 2.01 Å (Co–F–Ni 102°) and 1 K at 2.66 Å", "F2": "1 Co at 1.92 Å, 1 Ni at 2.01 Å (Co–F–Ni 100°) and 1 K at 2.65 Å", "F3": "1 Co at 1.95 Å, 1 Ni at 1.99 Å (Co–F–Ni 100°) and 1 K at 2.64 Å"}, "shortest_distances_of_other_pairs_Å": {"Ni–Co": 3.02}, "lowest_mixture_of_other_formulas": [{"formula": "KCoF4", "space_group": "Pbcm", "share_of_atoms": 0.667, "formation_energy_eV_per_atom": -2.542, "structure_is_by_analogy": true}, {"formula": "NiF2", "space_group": "P4_2/mnm", "share_of_atoms": 0.333, "formation_energy_eV_per_atom": -2.309, "structure_is_from": "the Materials Project"}], "energy_above_that_mixture_meV_per_atom": 34}, "structure": {"cell": {"a": 5.233, "b": 9.112, "c": 5.692, "beta": 90.12}, "sites": [["K", "2a", 0, 0, 0], ["Ni", "2b", 0, 0.6688, 0.5], ["Co", "2b", 0, 0.3337, 0.5], ["F", "4c", 0.1258, 0.4942, 0.6842], ["F", "4c", 0.1751, 0.1899, 0.6854], ["F", "4c", 0.1942, 0.8143, 0.6915]], "relaxed_in": "r²SCAN+U (U = 2.4 eV on Ni and 2.3 eV on Co)", "before_relaxation": {"source": "a guess, made by putting other elements into another crystal's structure, and relaxing or resizing it with learned potentials", "space_group": "P312", "cell": {"a": 5.106, "c": 5.653}, "sites": [["K", "1a", 0, 0, 0], ["Ni", "1d", "1/3", "2/3", 0.5], ["Co", "1f", "2/3", "1/3", 0.5], ["F", "6l", 0.3804, 0.0227, 0.6842]]}}, "notes_on_the_results": {"notes": ["The crystal's relaxation began in space group P312 with 9 atoms in the primitive cell, and didn't keep that symmetry.", "Through its 6 F, Ni shares edges with 3 Co. Through its 6 F, Co shares edges with 3 Ni. That count leaves out K.", "Occupations of the d shells' natural orbitals, out of 1 for each spin, with U = 2.3 eV on Co and 2.4 eV on Ni: Ni, majority 1.00 × 5 and minority 1.00 × 3, 0.10 × 2; Co, majority 1.00 × 3, 0.99 × 2 and minority 1.00, 0.28, 0.24, 0.11, 0.10.", "The electrons with a U may settle in several states, and this is the lowest that a search found in this cell. The orbitals with a U have less symmetry than the starting structure, and the atoms were free to follow."]}, "run_times": {"relaxation_and_ground_state": ["The learned potential PET-OMat, first guess at the structure, which DFT may not use (9 atoms): 10 s on 4 vCPUs (AMD EPYC).", "r²SCAN+U single point, 12 runs: from 17 s (9 atoms, 48 k-points, light settings) to 66 s (9 atoms, 80 k-points, spin-polarised) on 4 vCPUs (Intel Xeon), summing to 7.5 min.", "r²SCAN+U single point, 6 runs (spin-polarised, light settings): from 7 s (9 atoms, 144 k-points) to 26 s (18 atoms, 72 k-points) on 16 vCPUs, summing to 89 s.", "r²SCAN+U search for the lowest filling of the orbitals, 2 runs (9 atoms, 3×3×3 k-mesh, spin-polarised, light settings): 4.9 to 5.7 min each on 4 vCPUs (Intel Xeon).", "r²SCAN+U search for the lowest filling of the orbitals (18 atoms, 12 k-points, spin-polarised, light settings): 4 s on 16 vCPUs (Intel Xeon).", "r²SCAN+U relaxation (9 atoms, 81 k-points, spin-polarised, 5 steps): 39 s on 4 vCPUs (Intel Xeon).", "r²SCAN+U relaxation, 4 runs (spin-polarised): from 20 s (9 atoms, 80 k-points, 4 steps) to 54 s (18 atoms, 192 k-points, 4 steps) on 16 vCPUs, summing to 2.1 min.", "r²SCAN+U relaxation, 12 runs (spin-polarised): from 15 s (9 atoms, 80 k-points, 2 steps) to 1.9 min (18 atoms, 40 k-points, 14 steps) on 16 vCPUs (Intel Xeon), summing to 10 min.", "r²SCAN+U single point, 10 runs (spin-polarised, light settings): from 8 s (18 atoms, 18 k-points) to 39 s (18 atoms, 90 k-points) on 16 vCPUs (Intel Xeon), summing to 4.5 min.", "r²SCAN+U single point with band energies, 2 runs (18 atoms, 144 k-points, spin-polarised): 81 s (bands at 43 k-points) and 3.2 min (bands at 144 k-points) on 16 vCPUs (Intel Xeon).", "Together these used 7.3 vCPU-hours."]}}